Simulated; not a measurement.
{"material": "amorphous SiO₂/largely crystalline HfO₂ with an oxide layer of 75% Nb and 25% Te", "family": "dipole layers between amorphous silica and largely crystalline hafnia", "design": {"dopant": "Te", "codopant": "Nb", "share": 75}, "added_cations_1e14_per_cm2": {"Nb": 5.44, "Te": 1.81}, "method": "Learned potentials made this structure. NEP89 quenched the two films, and PET-MAD relaxed them, and then, with every mass set to 25 u, melted the middle of the stack at 5000 K, held it at 3200 K for 4.5 ps, cooled it to 1400 K in 9 ps and then to 100 K, and relaxed it. r²SCAN at 500 eV (PAW, Γ point, dipole correction) then relaxed it for up to 12 steps, towards 0.12 eV/Å. Atoms tagged 0 stayed where the potentials put them, and those tagged 2 moved as one body. The undoped stacks' and crystalline oxides' values were calculated beforehand in the DFT code, with the same PAW files. A threshold shift is the vacuum step of a blank, which is the same stack with a layer of HfO₂, less this stack's.", "check_against_measurements": "This method missed its check: for six elements, differences between mean shifts were 0.32 V off, where 0.25 was allowed and predicting no change gives 0.44. That supports a large change's direction, and not its size. The other quantities are unchecked. No measured shift was compared for Nb. No measured shift was compared for Te.", "limits": "There is no silicon channel, gate metal or fixed charge, and the layer was put at the interface by hand. The potentials have no explicit long-range electrostatics. PET-MAD's energies favour large dipoles more than r²SCAN's do, so it probably exaggerates differences between layers. The slab's free faces can set its gap. The melt's height is fixed by an assumed volume for each oxide, which the added thickness mostly repeats.", "note": "This is one small glass. Its step scatters from glass to glass by 0.6 to 1.2 V, depending on the layer, so only the mean of many is a prediction. A state's shares are as the DFT code divides it among the atoms, and another division would give other shares.", "zero_of_the_shifts": "The blank only adds HfO₂ to HfO₂, which should shift nothing, yet its vacuum step lies 0.26 ± 0.05 V from that of the stack with no layer, for an unknown cause. So the zero of these shifts is unsure by about that much, and those from the blank were mostly more negative than the measured ones.", "threshold_shift_of_all_cells_V": {"mean": -0.487, "standard_error": 0.064, "cells": 126, "mean_from_the_stack_with_no_layer": -0.21}, "r2SCAN": {"vacuum_step_hafnia_less_silica_eV": -1.337, "slab_gap_eV": 3.186, "highest_filled_state_shares": {"Si": 0.01, "O": 0.77, "Hf": 0.01, "Nb": 0.06, "Te": 0.16}, "lowest_empty_state_shares": {"Si": 0.0, "O": 0.31, "Hf": 0.03, "Nb": 0.65, "Te": 0.01}, "threshold_shift_V": 0.09, "largest_force_left_eV_per_angstrom": 0.119, "dopants": {"Nb": {"effective_coordination_number": 4.36, "oxygen_bond_angstrom": 1.904, "share_of_its_oxygens_on_Si": 0.17, "share_of_its_oxygens_on_Hf": 0.46}, "Te": {"effective_coordination_number": 3.45, "oxygen_bond_angstrom": 1.94, "share_of_its_oxygens_on_Si": 0.29, "share_of_its_oxygens_on_Hf": 0.14}}, "Si_O_Si_bridges": 45, "oxygens_on_one_Si": 6, "O_O_bonds": 0}, "structure_from_the_learned_potentials": {"cell_angstrom": [10.5, 10.5, 30.0], "elements": "Si O O O O O O Si O Si O O Si O Si Si O O O O O O O Si O Si Si Si O Si O O Si O Si O O O Si Si O O O O O O Si Si O O O O O O Si Si O O O O O Si Si O O O O Si O Si O Si Hf O O Hf O O Hf Hf Hf O O Hf O O Hf O O O O O O Hf Hf O O Hf O O O O O O O O Hf O O Hf O O Hf Hf O O Hf O O O O O O Hf O Hf O O O Hf O O O Hf Hf Hf Hf O O O O O Hf Hf O O O Nb O O O O O O Te Nb O O Nb O Nb O O O Nb O O O Te Nb O", "tags": "111010101010111010011001010101100011111010010110000111001101001101000001211112221112221121212212111211121112221221221211222121111212212121212222111111111111111111111111111", "positions_angstrom": [[5.003, 3.891, 13.275], [2.243, 10.092, 11.448], [7.183, 2.106, 14.792], [4.388, 4.452, 6.193], [5.306, 7.657, 15.394], [7.135, 4.186, 6.126], [2.057, 2.301, 11.864], [8.097, 5.47, 6.502], [5.744, 3.008, 12.094], [2.338, 1.19, 5.938], [6.231, 1.536, 9.907], [5.652, 2.505, 7.571], [5.618, 7.39, 9.755], [7.033, 6.612, 9.94], [9.01, 4.692, 11.66], [0.326, 8.301, 8.563], [5.805, 8.812, 10.53], [5.387, 7.601, 8.171], [7.51, 8.94, 7.104], [6.836, 0.378, 12.062], [2.588, 7.327, 11.817], [2.685, 3.723, 7.906], [7.8, 0.941, 7.695], [1.337, 3.509, 10.995], [9.202, 10.196, 5.549], [5.819, 1.508, 11.48], [0.176, 9.542, 5.88], [5.621, 9.064, 14.673], [9.549, 5.746, 5.801], [2.91, 1.052, 11.22], [9.277, 6.285, 11.556], [5.148, 8.707, 5.909], [6.307, 1.23, 8.342], [0.181, 9.492, 7.494], [1.718, 8.574, 11.179], [4.049, 5.074, 12.651], [9.537, 8.144, 9.56], [4.457, 6.432, 10.36], [7.368, 5.19, 9.238], [5.132, 10.328, 6.165], [8.444, 4.136, 13.048], [1.743, 5.409, 5.965], [5.978, 4.854, 8.407], [2.298, 4.822, 10.82], [0.517, 6.892, 7.772], [3.236, 1.552, 9.69], [3.35, 5.914, 11.421], [0.481, 6.482, 6.198], [0.49, 7.967, 5.413], [2.345, 2.781, 5.48], [3.814, 0.568, 5.62], [0.241, 8.448, 11.829], [1.617, 8.459, 9.55], [10.442, 3.957, 11.591], [2.765, 4.144, 6.335], [6.256, 7.944, 6.84], [8.004, 4.276, 10.423], [5.764, 8.704, 13.097], [8.501, 5.274, 8.077], [4.37, 0.886, 11.857], [6.557, 0.323, 5.503], [7.849, 10.387, 6.433], [6.644, 9.262, 11.868], [8.128, 8.647, 11.8], [1.267, 0.123, 5.308], [1.016, 2.824, 9.553], [5.297, 0.058, 7.791], [2.272, 2.344, 8.651], [1.971, 1.234, 7.521], [5.749, 4.013, 7.017], [7.004, 6.656, 6.222], [9.376, 7.853, 11.169], [9.958, 2.255, 24.257], [4.297, 9.221, 19.026], [4.597, 3.847, 20.284], [0.454, 5.853, 20.561], [9.742, 7.657, 17.337], [3.56, 4.004, 24.683], [2.118, 7.502, 23.162], [4.709, 5.752, 24.25], [2.914, 4.158, 19.102], [9.839, 0.575, 20.869], [4.517, 5.743, 18.705], [9.956, 5.754, 24.265], [5.958, 5.753, 22.665], [6.0, 0.502, 24.631], [0.63, 2.202, 20.586], [1.883, 4.134, 20.945], [8.808, 7.505, 24.692], [9.672, 5.814, 18.888], [8.812, 0.511, 24.691], [1.841, 7.528, 21.006], [8.809, 4.003, 24.687], [4.707, 9.25, 24.255], [0.451, 9.262, 20.562], [0.708, 9.247, 22.68], [2.281, 2.247, 19.368], [8.548, 4.002, 19.195], [3.967, 5.413, 15.837], [0.751, 4.006, 24.63], [7.092, 4.02, 21.101], [8.966, 5.949, 15.405], [9.886, 3.962, 20.677], [3.236, 9.251, 22.868], [9.782, 7.57, 20.669], [9.508, 3.996, 17.259], [3.167, 7.509, 19.25], [8.487, 2.255, 22.868], [0.752, 0.504, 24.63], [7.373, 7.504, 23.158], [3.954, 1.276, 17.325], [3.56, 7.502, 24.682], [9.959, 9.254, 24.267], [5.794, 5.694, 20.528], [8.486, 9.256, 22.881], [3.232, 5.753, 22.866], [8.37, 0.55, 19.411], [0.715, 2.253, 22.674], [4.606, 0.762, 20.305], [1.737, 3.649, 17.347], [0.706, 5.757, 22.678], [3.239, 2.251, 22.873], [6.001, 4.009, 24.63], [5.869, 2.301, 20.625], [3.561, 0.5, 24.686], [5.695, 9.258, 20.528], [7.073, 7.488, 20.936], [1.12, 0.593, 17.597], [1.839, 5.866, 19.039], [7.374, 0.505, 23.163], [1.882, 0.355, 20.924], [8.485, 5.755, 22.877], [6.0, 7.499, 24.626], [8.258, 7.547, 19.11], [7.371, 4.005, 23.158], [3.028, 0.342, 19.003], [4.707, 2.252, 24.262], [9.677, 9.504, 18.892], [5.961, 2.259, 22.68], [7.007, 9.793, 15.107], [0.75, 7.505, 24.64], [5.961, 9.248, 22.673], [2.122, 4.002, 23.157], [2.123, 0.501, 23.159], [9.948, 2.129, 18.818], [1.743, 9.062, 18.912], [9.749, 9.948, 15.658], [8.222, 0.674, 15.609], [3.467, 7.472, 17.204], [4.412, 10.191, 14.886], [1.569, 8.63, 16.027], [6.157, 4.728, 14.048], [1.261, 5.96, 15.942], [4.587, 7.401, 20.715], [2.881, 6.943, 15.475], [3.727, 1.396, 15.48], [1.974, 1.604, 15.42], [7.071, 0.538, 21.074], [0.295, 9.317, 17.051], [7.278, 5.601, 19.208], [10.093, 5.819, 16.769], [7.198, 9.373, 19.239], [7.956, 0.723, 17.348], [9.786, 2.048, 15.603], [5.502, 6.273, 16.934], [4.316, 2.834, 14.324], [6.514, 4.807, 16.634], [6.776, 7.434, 17.63], [7.741, 4.028, 14.862], [0.464, 2.338, 17.027], [7.274, 2.353, 19.175]]}, "structure_after_r2SCAN": {"cell_angstrom": [10.5, 10.5, 30.0], "elements": "Si O O O O O O Si O Si O O Si O Si Si O O O O O O O Si O Si Si Si O Si O O Si O Si O O O Si Si O O O O O O Si Si O O O O O O Si Si O O O O O Si Si O O O O Si O Si O Si Hf O O Hf O O Hf Hf Hf O O Hf O O Hf O O O O O O Hf Hf O O Hf O O O O O O O O Hf O O Hf O O Hf Hf O O Hf O O O O O O Hf O Hf O O O Hf O O O Hf Hf Hf Hf O O O O O Hf Hf O O O Nb O O O O O O Te Nb O O Nb O Nb O O O Nb O O O Te Nb O", "tags": "111010101010111010011001010101100011111010010110000111001101001101000001211112221112221121212212111211121112221221221211222121111212212121212222111111111111111111111111111", "positions_angstrom": [[5.059, 4.058, 13.22], [2.296, 10.144, 11.436], [7.209, 2.481, 14.732], [4.388, 4.452, 6.193], [5.368, 8.016, 15.388], [7.135, 4.186, 6.126], [2.104, 2.357, 11.848], [8.097, 5.47, 6.502], [5.795, 3.122, 12.072], [2.338, 1.19, 5.938], [6.231, 1.604, 9.889], [5.652, 2.505, 7.571], [5.625, 7.436, 9.755], [7.019, 6.624, 9.945], [9.054, 4.767, 11.631], [0.326, 8.301, 8.563], [5.833, 8.865, 10.516], [5.387, 7.601, 8.171], [7.51, 8.94, 7.104], [6.919, 0.487, 11.998], [2.557, 7.379, 11.802], [2.685, 3.723, 7.906], [7.8, 0.941, 7.695], [1.35, 3.543, 10.978], [9.202, 10.196, 5.549], [5.866, 1.614, 11.469], [0.176, 9.542, 5.88], [5.612, 9.415, 14.64], [9.549, 5.746, 5.801], [2.96, 1.106, 11.214], [9.362, 6.347, 11.5], [5.148, 8.707, 5.909], [6.307, 1.23, 8.342], [0.181, 9.492, 7.494], [1.721, 8.645, 11.166], [4.045, 5.164, 12.583], [9.529, 8.194, 9.546], [4.424, 6.517, 10.326], [7.364, 5.206, 9.238], [5.132, 10.328, 6.165], [8.478, 4.319, 13.049], [1.743, 5.409, 5.965], [5.978, 4.854, 8.407], [2.28, 4.876, 10.776], [0.517, 6.892, 7.772], [3.265, 1.579, 9.677], [3.32, 5.984, 11.375], [0.481, 6.482, 6.198], [0.49, 7.967, 5.413], [2.345, 2.781, 5.48], [3.814, 0.568, 5.62], [0.238, 8.561, 11.812], [1.612, 8.492, 9.544], [10.452, 3.967, 11.588], [2.765, 4.144, 6.335], [6.256, 7.944, 6.84], [8.029, 4.32, 10.427], [5.758, 8.953, 13.092], [8.501, 5.274, 8.077], [4.423, 0.985, 11.86], [6.557, 0.323, 5.503], [7.849, 10.387, 6.433], [6.67, 9.37, 11.837], [8.122, 8.673, 11.799], [1.267, 0.123, 5.308], [1.019, 2.822, 9.554], [5.297, 0.058, 7.791], [2.272, 2.344, 8.651], [1.971, 1.234, 7.521], [5.749, 4.013, 7.017], [7.004, 6.656, 6.222], [9.39, 7.923, 11.155], [9.945, 2.75, 24.201], [4.292, 9.702, 18.998], [4.6, 4.308, 20.202], [0.452, 6.336, 20.493], [9.741, 8.13, 17.261], [3.547, 4.498, 24.627], [2.104, 7.997, 23.106], [4.695, 6.246, 24.194], [2.919, 4.631, 19.04], [9.842, 1.06, 20.81], [4.536, 6.239, 18.698], [9.943, 6.249, 24.209], [5.945, 6.248, 22.609], [5.987, 0.996, 24.575], [0.63, 2.693, 20.524], [1.886, 4.618, 20.885], [8.795, 8.0, 24.636], [9.688, 6.3, 18.808], [8.798, 1.006, 24.636], [1.843, 8.014, 20.954], [8.796, 4.497, 24.631], [4.694, 9.744, 24.199], [0.447, 9.736, 20.511], [0.694, 9.742, 22.624], [2.284, 2.728, 19.318], [8.566, 4.484, 19.095], [3.96, 5.83, 15.851], [0.738, 4.5, 24.574], [7.079, 4.497, 21.052], [9.012, 6.397, 15.304], [9.89, 4.45, 20.595], [3.222, 9.746, 22.812], [9.786, 8.046, 20.616], [9.524, 4.48, 17.184], [3.184, 7.986, 19.214], [8.474, 2.75, 22.812], [0.738, 0.999, 24.574], [7.36, 7.999, 23.102], [3.944, 1.669, 17.274], [3.547, 7.997, 24.626], [9.946, 9.748, 24.211], [5.813, 6.181, 20.478], [8.473, 9.751, 22.825], [3.219, 6.247, 22.81], [8.378, 1.033, 19.354], [0.701, 2.748, 22.618], [4.612, 1.248, 20.252], [1.745, 4.106, 17.274], [0.693, 6.252, 22.622], [3.226, 2.746, 22.817], [5.988, 4.504, 24.574], [5.88, 2.787, 20.566], [3.547, 0.995, 24.63], [5.7, 9.748, 20.476], [7.075, 7.98, 20.876], [1.1, 1.058, 17.577], [1.854, 6.341, 18.985], [7.361, 1.0, 23.108], [1.88, 0.837, 20.87], [8.472, 6.25, 22.821], [5.987, 7.994, 24.57], [8.261, 8.037, 19.031], [7.358, 4.5, 23.102], [3.024, 0.816, 18.974], [4.694, 2.747, 24.206], [9.679, 9.968, 18.836], [5.948, 2.754, 22.624], [6.968, 10.201, 15.071], [0.737, 7.999, 24.584], [5.948, 9.743, 22.617], [2.109, 4.497, 23.101], [2.11, 0.996, 23.103], [9.95, 2.618, 18.761], [1.74, 9.526, 18.859], [9.802, 10.4, 15.57], [8.242, 1.039, 15.543], [3.507, 7.934, 17.164], [4.345, 10.461, 14.844], [1.588, 9.057, 16.028], [6.172, 4.976, 13.963], [1.295, 6.409, 15.868], [4.596, 7.888, 20.68], [2.916, 7.367, 15.454], [3.686, 1.684, 15.44], [1.945, 1.979, 15.373], [7.077, 1.03, 21.017], [0.316, 9.78, 17.016], [7.304, 6.078, 19.175], [10.107, 6.298, 16.676], [7.198, 9.862, 19.186], [7.988, 1.156, 17.28], [9.77, 2.499, 15.57], [5.525, 6.698, 16.922], [4.365, 3.066, 14.308], [6.504, 5.219, 16.624], [6.804, 7.893, 17.584], [7.752, 4.352, 14.822], [0.467, 2.798, 16.968], [7.291, 2.831, 19.114]]}, "run_times": ["melt and quench of 2 cells with the learned potential PET-MAD, 64 runs (171 atoms): 3,088 to 7,959 s each on 4 vCPUs (AMD EPYC, Intel Xeon).", "r²SCAN relaxation, 128 runs (171 atoms): 127 to 1,144 s each on 16 vCPUs (AMD EPYC, Intel Xeon).", "HSE06 single point, 4 runs (171 atoms): 452 to 833 s each on 16 vCPUs (AMD EPYC, Intel Xeon)."]}